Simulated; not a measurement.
{"material": "amorphous Ge₃₂Si₂₉Te₃₉", "nominal_atomic_percent": {"Ge": 32.0, "Si": 29.0, "Te": 39.0}, "how_its_cells_were_made": "A learned potential (a NEP) cooled 6 melts of about 100 atoms (starting temperature 1200 K) at 0.7 K/ps, under 0.3 GPa, and another, PET-MAD, annealed them. VASP, in r²SCAN+rVV10 without spin, then relaxed each glass's atoms and volume at 0 K. The melts were cooled under a load, which was chosen to bring six trial glasses near their measured densities. So fast a quench leaves more disorder than a real glass has, and the composition may really crystallise or unmix.", "cell": "Number 3 of 6. One cell's values scatter about the glass's.", "atoms_in_the_cell": {"Ge": 32, "Si": 29, "Te": 39}, "structure": {"method": "A learned potential's quench, last relaxed in r²SCAN+rVV10 by our DFT code.", "cubic_cell_side_angstrom": 14.189, "positions_angstrom": {"Ge": [[4.12, 9.88, 4.69], [2.82, 11.75, 3.53], [3.75, 4.11, 10.86], [10.85, 1.7, 8.32], [12.94, 2.6, 1.05], [8.58, 8.15, 6.23], [7.52, 11.48, 10.91], [2.6, 4.64, 8.59], [10.83, 3.87, 1.56], [5.31, 0.45, 12.07], [2.7, 3.34, 4.56], [11.69, 5.94, 5.16], [4.43, 7.82, 1.64], [7.69, 9.35, 12.25], [12.58, 4.55, 7.97], [10.92, 9.49, 1.29], [11.69, 9.8, 4.93], [8.15, 8.47, 3.81], [1.05, 11.32, 5.21], [2.17, 1.89, 14.07], [7.18, 2.99, 9.09], [1.13, 13.85, 0.28], [2.98, 11.01, 6.73], [0.36, 1.35, 6.38], [9.13, 8.54, 14.09], [10.75, 7.91, 12.39], [9.21, 1.21, 11.92], [2.88, 7.68, 4.87], [8.74, 12.3, 3.35], [11.42, 11.93, 6.12], [12.26, 6.16, 9.84], [0.72, 3.95, 0.01]], "Si": [[11.07, 3.85, 6.21], [7.96, 10.3, 7.18], [9.0, 6.41, 2.93], [0.3, 8.55, 2.38], [4.26, 11.24, 0.08], [12.47, 10.8, 14.14], [4.94, 4.49, 13.91], [14.02, 9.34, 4.61], [5.92, 5.99, 1.2], [8.69, 4.03, 6.08], [9.91, 10.14, 3.34], [4.3, 2.5, 0.79], [10.98, 7.97, 6.25], [8.22, 6.46, 0.75], [1.85, 8.02, 8.37], [4.57, 2.88, 3.08], [5.86, 9.24, 3.08], [12.56, 14.18, 12.22], [11.67, 12.99, 14.0], [3.58, 13.83, 4.43], [8.09, 4.48, 3.88], [0.86, 7.84, 6.22], [11.28, 5.96, 2.82], [2.29, 7.22, 2.63], [5.86, 4.82, 3.26], [2.23, 11.86, 1.18], [0.53, 10.24, 0.71], [3.92, 9.01, 13.83], [12.43, 7.57, 1.56]], "Te": [[6.37, 11.21, 1.5], [10.5, 13.78, 4.62], [5.77, 0.74, 3.79], [2.12, 10.38, 9.15], [13.82, 12.81, 6.94], [13.01, 14.07, 1.73], [9.07, 2.39, 2.82], [12.72, 6.41, 13.49], [4.96, 6.06, 5.32], [2.91, 1.56, 11.49], [12.33, 8.37, 8.32], [8.02, 5.95, 7.6], [9.93, 11.41, 8.27], [12.08, 10.08, 11.74], [7.73, 1.82, 6.77], [1.67, 1.04, 3.52], [13.53, 2.28, 8.88], [4.8, 12.02, 11.86], [6.99, 11.76, 5.38], [1.44, 4.8, 2.57], [5.42, 8.0, 12.1], [6.24, 4.12, 11.78], [6.25, 10.01, 8.98], [8.97, 7.82, 10.48], [0.04, 5.44, 5.93], [2.85, 5.55, 12.91], [3.64, 13.55, 6.96], [7.07, 0.43, 10.13], [0.84, 6.32, 10.01], [9.73, 3.5, 9.99], [12.63, 2.42, 4.8], [4.09, 6.89, 8.53], [9.25, 4.52, 13.68], [6.03, 0.74, 0.35], [1.54, 8.99, 12.92], [0.55, 12.94, 12.01], [12.45, 2.47, 12.59], [10.89, 13.82, 10.36], [9.23, 13.23, 14.01]]}}, "density": {"method": "The volume that VASP's r²SCAN+rVV10 gave after the learned potential's quench.", "known_error": "It was about 4% under the measured density in 32 chalcogenide glasses and films.", "g_per_cm3": 4.72}, "thermal_conductivity": {"method": "Calculated by the harmonic theory of Allen and Feldman, in r²SCAN+rVV10 without spin, by our plane-wave PAW DFT code. That relaxed the cell's atoms again at its volume, to 0.003 eV/Å, and found its force constants by perturbation theory, at 300 eV and Γ. They were interpolated to 4×4×4 wavevectors, with the long-ranged forces of the Born charges. A mode's diffusivity sums its couplings to the others by the heat flux, and we gave that sum's delta function a Gaussian's standard deviation of 0.46 meV, which is four spacings of the lower half of the modes. The modes have Bose–Einstein statistics, and the structure is frozen at every temperature. Anharmonicity, the long free paths of sound waves, any electrons' heat and a film's interfaces are left out.", "known_error": "It usually reads low, and it failed its check on changes. For about 35 chalcogenide glasses and films at room temperature, it gave a median of about 0.75 of the measured value, and 0.6 to 1.15 for eight in ten. Most bulk selenides read about 0.7, as did Ge₂Sb₂Te₅, the best-measured film, while one laboratory's films and two Te-rich glasses mostly read high. It followed the changes among bulk Ge–Ga–Se glasses, but among like tellurides it did worse than assuming none. Other temperatures are unchecked, and many such glasses soften or crystallise below 600 K.", "at_300_k_w_per_m_k": 0.158, "along_x_y_and_z_at_300_k_w_per_m_k": [0.174, 0.165, 0.134], "by_temperature_w_per_m_k": {"100 K": 0.139, "150 K": 0.149, "200 K": 0.154, "250 K": 0.156, "300 K": 0.158, "400 K": 0.159, "500 K": 0.16, "600 K": 0.16}}, "dielectric_response": {"method": "Perturbation theory in r²SCAN+rVV10 by our DFT code, on one shifted k-point, with the ions' part from the harmonic modes at Γ. One soft mode can dominate that part in a cell.", "known_error": "These weren't checked against measurements, and defect levels in a quenched cell's gap can inflate them. In 99 chalcogenide cells the electronic constant was a median 6% above that of a method in VASP, and the static one 9%. In this cell, the program warned that the k-points may be too few for this response.", "electronic_dielectric_constant": 14.7, "static_dielectric_constant": 20.4, "mean_born_charges_e": {"Ge": 1.13, "Si": 0.72, "Te": -1.46}}, "run_times": ["r²SCAN+rVV10 relaxation, perturbation theory with a field and Allen–Feldman sums in our DFT code (100 atoms): 842 s on 16 vCPUs (AMD EPYC)."]}